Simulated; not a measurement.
{"formula": "MgCdTe2", "space_group": "R3m", "property": "barrier to an ion's migration", "of": {"ion": "Mg", "charge": 2, "mechanism": "interstitial", "path": "the easiest that leads in all three directions"}, "method": {"name": "r²SCAN+rVV10 in a supercell, on paths from nudged elastic bands in the learned potential PET-MAD", "program": "The DFT code, with UPET 0.3.1 and ASE 3.30 for the paths", "known_error": "For insulators' own interstitials we have compared only four barriers with measurements, and plain r²SCAN was 0.2 to 0.4 eV too low for F in three fluorites, and 0.06 for Ag in AgBr."}, "notes": ["The barrier is the least energy, above the lowest form of one isolated interstitial, at which the hops that were found join into one network in three directions. The energy to make the interstitial, its binding to other defects, and zero-point motion are left out.", "The supercell has 64 atoms and repeats every 13.0 Å, with the crystal's lattice held. The interstitial is made by adding Mg²⁺, against a uniform background charge, so no polaron goes with it.", "The potential's own figures, the hops' lengths and the size corrections come from structures that the learned potential PET-MAD relaxed and DFT didn't. The potential was trained on r²SCAN, and has no notion of charge.", "Each energy has its own size correction, for the strain between the defect and its periodic copies, which the potential finds in a cell of 256 atoms.", "The search follows a limited number of forms and hops, and can miss a lower path.", "Fixed settings of the search for hops, unless a run says otherwise: BFGS relaxes the defect's forms to 0.015 eV/Å or for 150 steps, whichever comes first. Each hop is first relaxed halfway along, in up to 5 of the roomiest ways past the atoms in between. Only hops that may bear on a barrier, and a few more, get a band, by one of those ways. Another way gets one only if its middle lies below that band's top, so a lower way can be missed. A band starts with 5 to 9 images between its ends, and has springs of 1 eV/Å² and the improved tangent. FIRE moves it to 0.3 eV/Å or for 25 steps, and then, with its top image climbing and looser limits for the others, to 0.04 eV/Å or for 80 steps. A band that passes a resting place is split there. A top image that hasn't settled is then moved on its own, by BFGS. A hop is given up if its ends relax to other places, if over 0.12 eV/Å is left on its top image, or if an atom jumps over 2.2 Å between images. In a larger cell BFGS relaxes each form and saddle to 0.01 eV/Å or for 110 steps, with a saddle kept from moving along its band. Any band still running 120 minutes into the search is stopped, and so is any relaxation at 180 minutes.", "Fixed settings of DFT's correction of a hop: it takes up to 10 quasi-Newton steps, which start from the potential's force constants and move no atom over 0.2 Å. They end once the next is predicted to change the energy by under 0.02 eV, or 0.06 after the last that is allowed, and that change is added. A saddle whose first forces reach 0.15 eV/Å (rms) is also tested by a step off it, if any step is left.", "The values leave out spin–orbit coupling.", "The remaining notes are on the crystal's structure and ground state.", "The gap in r²SCAN+rVV10 is typically 20 to 30% too narrow, by our tests.", "With spin–orbit coupling a gap in r²SCAN+rVV10 is usually too narrow, so it needn't be nearer the real one than the gap without."], "values": {"barrier_in_all_three_directions_eV": 0.86, "hops_calculated_in_DFT": [{"between": "form A and form C", "length_Å": 2.56, "direction": "along c", "saddle_above_the_lowest_form_eV": 0.6}, {"between": "form B and form C", "length_Å": 2.82, "saddle_above_the_lowest_form_eV": 0.74}, {"between": "form A and form D", "length_Å": 2.8, "saddle_above_the_lowest_form_eV": 0.75}, {"between": "form D and form C", "atoms_move_by_Å": [2.94, 2.86], "saddle_above_the_lowest_form_eV": 0.86}, {"between": "form B and form D", "length_Å": 2.98, "direction": "along c", "saddle_above_the_lowest_form_eV": 0.93}], "neighbours_of_the_ion_that_moves_farthest": {"at_the_limiting_saddle": "3 Te at 2.74 to 2.88 Å and 3 Cd at 3.28 to 3.38 Å", "nearest_other_atom_there": "Mg at 3.41 Å", "nearest_Te_there_had_they_not_moved": "2.76 to 2.93 Å", "nearest_Te_when_it_is_on_its_lattice_site": "4 at 2.79 Å"}, "size_correction_in_the_barrier_eV": -0.02, "by_the_learned_potential_alone": {"barrier_in_all_three_directions_eV": 1.06, "energies_along_the_limiting_hop_without_size_correction_eV": [0.54, 0.7, 0.96, 1.06, 1.08, 1.04, 0.9, 0.65, 0.53], "limiting_hop_bows_by_Å": 0.1}}, "structure": {"cell": {"a": 4.585, "c": 22.399}, "sites": [["Mg", "3a", 0, 0, 0], ["Cd", "3a", 0, 0, 0.4986], ["Te", "3a", 0, 0, 0.3725], ["Te", "3a", 0, 0, 0.8755]], "relaxed_in": "r²SCAN+rVV10", "starting_structure": "a calculated one from the Alexandria database"}, "ground_state": {"method": "r²SCAN+rVV10", "program": "dft", "energy_above_hull_meV_per_atom": 2, "magnetic_order": "none"}, "notes_on_the_results": {"notes": ["As the potential relaxes it, without DFT, the interstitial can rest in several forms. Form A is at (0.00, 0.00, 0.25), with 4 Te at 2.78 to 2.82 Å and 3 Cd at 3.37 Å. Form B, which is 0.21 eV higher, is at (0.67, 0.33, 0.09), with 4 Te at 2.76 to 2.79 Å and 3 Cd at 3.41 Å. Form C, which is 0.54 eV higher, is at (0.00, 0.00, 0.13), with 6 Te at 3.05 to 3.24 Å and 3 Cd at 3.09 Å. Form D, which is 0.53 eV higher, is at (0.33, 0.67, 0.29), with 1 Cd at 3.05 Å and 6 Te at 3.05 to 3.15 Å.", "For the lowest interstitial and the other saddles, DFT's energy is that of a structure which the potential relaxed and DFT didn't, since DFT's forces on it were already small.", "On the potential's interstitial and saddle, r²SCAN+rVV10 found forces of 0.03 eV/Å (rms). Relaxing the saddle in r²SCAN+rVV10 moved atoms by up to 0.09 Å. That took 1 step for the saddle.", "Of 6 candidate hops, the potential has a finished band for each. With no correction for the cell's size, it has the limiting hop's top at 1.08 eV. The lowest hop that this calculation left to the potential is one from form D to form D, in which 2 atoms move together, by 2.86 and 2.84 Å, with its top at 1.07 eV.", "The easiest path, which crosses the crystal in the ab plane, takes 0.74 eV, by a calculation that rests partly on structures which only the potential relaxed.", "In the supercell the potential has 0.87 eV for the saddle that limits its own easiest path, and on the same structures, with no atom moved, a second potential, PET-OMat, has 0.72 eV."]}, "run_times": {"this_property": ["The learned potential PET-MAD, relaxations and nudged elastic bands for an interstitial's hops, then single points of the smaller cell in PET-OMat (65 atoms, at least 6 paths, minima and saddles relaxed again with 257 atoms): 2.3 min on 16 vCPUs (AMD EPYC).", "The learned potential PET-MAD, finite-difference Hessian to precondition DFT's steps, 6 runs (65 atoms): 45 to 77 s each on 4 vCPUs, summing to 6.5 min.", "r²SCAN+rVV10 single point, 7 runs (65 atoms, 1 k-point, charged cell): 18 to 28 s each on 16 vCPUs (AMD EPYC), summing to 2.6 min.", "Together these used 1.8 vCPU-hours."]}}